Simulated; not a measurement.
{"material": "amorphous Si₅₄B₂₇Zn₁₄Ca₅ oxide", "family": "silicate glasses and oxynitrides", "design": {"base": "Si", "second": "Zn", "second_percent": 14, "third": "B", "third_percent": 27, "fourth": "Ca", "fourth_percent": 5, "nitrogen": 0}, "nominal_atomic_percent": {"B": 10.09, "Ca": 1.87, "O": 62.62, "Si": 20.19, "Zn": 5.23}, "method": "One cell of this glass, which learned potentials quenched from the melt and DFT then relaxed. One cell's values scatter about the glass's. Springs kept the hot anions from pairing. So fast a quench leaves more disorder than a real glass has, and the composition may really crystallise or unmix. VASP then calculated the cells in r²SCAN+rVV10 at one k-point, without spin. A cell counts as relaxed if no force is over 0.15 eV/Å. A learned potential proposes how the ions follow a strain or a field, and directions in which it slides are pinned. That can leave one cell's modulus a fifth too high. The moduli are Voigt's averages, an upper bound. Neighbours are counted within 1.32 times the cation's usual distance to its three nearest anions, and their means are over the cations. The mean bond length averages each kind of bond's median. The formation energy is from the elements' crystals and molecules, whose runs had their own cutoff and k-meshes, with no correction. The electrons' responses are plain r²SCAN's. The spectrum is of independent electrons on a finer mesh, with the empty bands raised by HSE06's shift. Tauc's line is fitted where α is 30,000 to 200,000 per cm, and no gap is given where it ends well below the cells' lowest transitions. The index is at 633 nm, from ε∞ in a finite field, with that spectrum's dispersion.", "check_against_measurements": {"summary": "Against measurements on dense films and bulk glasses of oxides and oxynitrides, this method's mean error, and its root-mean-square error in a change, were: density 1% low and 5% (45 cases); Young's modulus 18% low and 21% (29 cases); index 1% high and 3% (34 cases); dielectric constant κ 3% low and 37% (76 cases); Tauc gap 13% low and 23% (31 cases, and 1 with no value). Over amorphous materials of all sorts, they were 1% high and 2% for 50 bond lengths, and 1% high and 13% for 53 coordination numbers. No formation energy or thermal conductivity was compared.", "properties": {"density": {"bar": "met", "least_change_taken_as_resolved": "12%"}, "Young's modulus": {"bar": "missed, with an error in a change of 21% (23% among films), against a bar of 11% and 64% for predicting no change", "least_change_taken_as_resolved": "26%"}, "refractive index": {"bar": "missed, with an error in a change of 4.1% among films, against a bar of 3.5% and 19% for predicting no change", "least_change_taken_as_resolved": "7%"}, "dielectric constant κ": {"bar": "missed, with an error in a change of 37% (45% among films), against a bar of 15% and 90% for predicting no change", "least_change_taken_as_resolved": "57%"}, "Tauc gap": {"bar": "missed, with an error in a change of 23%, against a bar of 9% and 39% for predicting no change", "least_change_taken_as_resolved": "26%"}, "mean bond length": {"bar": "missed, with an error in a change of 2.7% among films, against a bar of 2% and 22% for predicting no change", "least_change_taken_as_resolved": "4%"}, "mean coordination number": {"bar": "missed, with an error in a change of 13% (15% among films), against a bar of 10% and 69% for predicting no change", "least_change_taken_as_resolved": "17%"}}}, "caution": "Some of these results are doubtful; see the notes after them.", "atoms_in_the_cell": {"B": 10, "Ca": 2, "O": 62, "Si": 20, "Zn": 5}, "density_g_per_cm3": 2.576, "youngs_modulus_gpa": 61.738, "mean_coordination": 3.838, "mean_bond_length_angstrom": 1.683, "formation_energy_ev_per_atom": -2.742, "static_dielectric_constant": 5.323, "refractive_index": 1.535, "tauc_gap_ev": 5.863, "bulk_modulus_gpa": 37.716, "shear_modulus_gpa": 25.154, "electronic_dielectric_constant": 2.326, "hse06_gap_between_levels_at_gamma_ev": 5.595, "failures": [], "structure_from_the_learned_potential": {"cubic_cell_side_angstrom": 11.04, "positions_angstrom": {"B": [[6.678, 5.198, 3.298], [9.905, 6.029, 1.193], [4.179, 10.501, 1.083], [4.98, 4.781, 6.755], [0.816, 7.423, 0.47], [8.15, 8.795, 10.662], [7.532, 6.768, 9.574], [4.079, 2.017, 1.292], [9.104, 10.09, 1.421], [8.911, 6.336, 3.517]], "Ca": [[9.457, 3.805, 9.776], [6.22, 2.346, 6.635]], "O": [[9.032, 0.303, 0.91], [4.608, 10.157, 10.863], [3.98, 1.581, 6.58], [0.17, 8.766, 4.552], [4.846, 4.07, 7.918], [5.672, 2.092, 4.378], [6.073, 10.017, 8.673], [7.2, 8.431, 6.853], [3.977, 5.545, 6.185], [2.436, 5.804, 8.251], [6.697, 5.895, 8.974], [2.03, 1.594, 8.459], [8.307, 2.736, 0.298], [1.114, 4.383, 4.097], [7.062, 3.895, 2.989], [8.899, 6.485, 9.483], [8.378, 3.377, 7.665], [10.532, 2.145, 8.195], [10.091, 4.893, 0.51], [3.128, 2.36, 0.359], [1.583, 8.417, 0.991], [2.49, 9.421, 5.492], [3.075, 10.42, 7.856], [3.858, 7.095, 1.405], [4.756, 4.984, 0.277], [2.372, 7.819, 3.429], [7.06, 1.391, 2.179], [1.105, 3.415, 1.61], [8.969, 9.415, 9.743], [6.158, 4.639, 6.072], [8.854, 7.811, 3.873], [0.554, 1.916, 10.554], [9.828, 3.198, 3.478], [10.477, 3.77, 5.998], [9.982, 5.765, 4.251], [3.614, 7.893, 7.35], [1.65, 4.17, 10.112], [4.925, 2.903, 1.893], [9.567, 10.3, 7.292], [2.655, 2.334, 3.397], [5.546, 5.72, 2.798], [4.651, 1.126, 9.038], [7.557, 5.948, 4.069], [8.884, 6.025, 2.12], [6.737, 0.704, 10.604], [9.169, 1.51, 5.975], [8.988, 10.206, 4.759], [10.645, 8.13, 8.248], [5.004, 9.797, 6.219], [9.976, 9.795, 2.419], [7.181, 0.056, 6.56], [0.189, 10.718, 9.138], [1.282, 6.774, 10.405], [9.02, 6.347, 6.89], [3.095, 4.853, 2.452], [7.2, 7.868, 10.301], [10.664, 7.17, 1.074], [10.949, 5.465, 8.554], [4.364, 0.716, 1.546], [1.713, 6.942, 5.846], [3.642, 9.636, 1.968], [8.261, 9.11, 0.935]], "Si": [[2.877, 8.22, 1.946], [3.53, 9.374, 6.723], [2.029, 3.735, 2.943], [9.8, 9.118, 3.868], [6.152, 2.525, 2.909], [8.755, 11.007, 6.113], [1.652, 8.204, 4.803], [2.897, 6.514, 6.881], [4.337, 5.566, 1.686], [10.114, 9.63, 8.635], [5.519, 11.016, 9.821], [1.33, 5.553, 9.378], [3.426, 0.965, 7.949], [6.366, 9.742, 7.094], [1.642, 2.97, 0.172], [9.89, 6.678, 8.192], [0.576, 1.258, 9.062], [7.752, 1.289, 0.71], [10.558, 4.255, 4.408], [9.668, 2.736, 6.901]], "Zn": [[3.763, 1.886, 4.742], [7.527, 5.129, 7.319], [9.127, 3.669, 1.844], [7.838, 7.297, 5.542], [5.047, 4.924, 9.559]]}}, "structure_relaxed_by_dft": {"cubic_cell_side_angstrom": 11.008, "positions_angstrom": {"B": [[6.691, 5.141, 3.361], [9.876, 5.999, 1.194], [4.169, 10.468, 1.121], [4.915, 4.741, 6.701], [0.818, 7.392, 0.502], [8.093, 8.768, 10.565], [7.482, 6.727, 9.509], [4.07, 2.027, 1.323], [9.089, 10.058, 1.36], [8.912, 6.307, 3.522]], "Ca": [[9.295, 3.874, 9.723], [6.186, 2.324, 6.606]], "O": [[9.015, 0.308, 0.849], [4.593, 10.135, 10.859], [3.955, 1.571, 6.558], [0.155, 8.764, 4.524], [4.798, 4.041, 7.878], [5.661, 2.017, 4.385], [6.036, 10.025, 8.642], [7.162, 8.41, 6.844], [3.908, 5.503, 6.139], [2.428, 5.818, 8.243], [6.679, 5.816, 8.918], [1.985, 1.605, 8.406], [8.261, 2.758, 0.322], [1.166, 4.368, 4.14], [7.077, 3.839, 3.055], [8.865, 6.468, 9.439], [8.303, 3.359, 7.593], [10.45, 2.169, 8.218], [10.067, 4.883, 0.475], [3.124, 2.391, 0.392], [1.613, 8.368, 1.015], [2.466, 9.414, 5.479], [3.067, 10.387, 7.847], [3.898, 7.063, 1.437], [4.831, 4.972, 0.295], [2.374, 7.766, 3.448], [7.062, 1.346, 2.189], [1.094, 3.452, 1.631], [8.878, 9.399, 9.622], [6.088, 4.588, 6.001], [8.821, 7.793, 3.822], [0.565, 1.909, 10.556], [9.831, 3.21, 3.503], [10.463, 3.793, 6.018], [10.022, 5.783, 4.233], [3.637, 7.866, 7.287], [1.677, 4.159, 10.085], [4.951, 2.895, 1.911], [9.585, 10.237, 7.192], [2.662, 2.313, 3.364], [5.572, 5.676, 2.844], [4.599, 1.15, 9.037], [7.584, 5.893, 4.13], [8.856, 5.951, 2.131], [6.703, 0.727, 10.574], [9.205, 1.505, 5.932], [8.923, 10.189, 4.683], [10.636, 8.1, 8.228], [4.991, 9.809, 6.183], [9.959, 9.772, 2.364], [7.187, 0.07, 6.542], [0.156, 10.703, 9.115], [1.241, 6.744, 10.391], [8.989, 6.344, 6.846], [3.125, 4.83, 2.458], [7.138, 7.836, 10.215], [10.639, 7.144, 1.131], [10.908, 5.431, 8.517], [4.315, 0.721, 1.582], [1.657, 6.945, 5.861], [3.657, 9.593, 2.014], [8.252, 9.071, 0.871]], "Si": [[2.902, 8.175, 1.975], [3.525, 9.361, 6.694], [2.046, 3.732, 2.951], [9.768, 9.105, 3.812], [6.163, 2.479, 2.933], [8.75, 10.98, 6.054], [1.628, 8.19, 4.797], [2.87, 6.501, 6.855], [4.384, 5.534, 1.71], [10.08, 9.604, 8.574], [5.477, 11.004, 9.804], [1.314, 5.534, 9.355], [3.393, 0.974, 7.932], [6.346, 9.739, 7.072], [1.633, 2.982, 0.197], [9.866, 6.658, 8.152], [0.547, 1.277, 9.056], [7.73, 1.293, 0.705], [10.573, 4.268, 4.43], [9.636, 2.738, 6.883]], "Zn": [[3.747, 1.822, 4.717], [7.483, 5.13, 7.197], [9.126, 3.656, 1.86], [7.822, 7.338, 5.501], [4.996, 4.873, 9.527]]}}, "notes_on_the_results": {"known_limit": "Over the 6 cells of amorphous Si₅₄B₂₇Zn₁₄Ca₅ oxide, 3 of the 60 B atoms have only two neighbours. The learned potential's fast quench often leaves such atoms, so boron's coordination here, and the properties that depend on it, needn't be a real glass's."}, "run_times": ["melt and quench on the learned potential PET-MAD-S 1.6 (with VASP's single points, to correct its pressure), 6 runs (99 atoms): 3,650 to 5,333 s each on 4 vCPUs (AMD EPYC, Intel Xeon).", "r²SCAN+rVV10 relaxation in VASP, 6 runs (99 atoms): 586 to 1,508 s each on 16 vCPUs (AMD EPYC, Intel Xeon).", "r²SCAN response to a field in VASP, 4 runs (99 atoms): 874 to 3,391 s each on 16 vCPUs (AMD EPYC, Intel Xeon).", "r²SCAN+rVV10 force constants in VASP, 4 runs (99 atoms): 1,096 to 1,622 s each on 16 vCPUs (AMD EPYC, Intel Xeon).", "r²SCAN+rVV10 elastic constants in VASP, 6 runs (99 atoms): 1,411 to 2,518 s each on 16 vCPUs (AMD EPYC, Intel Xeon).", "HSE06 levels in VASP, 4 runs (99 atoms): 152 to 209 s each on 16 vCPUs (AMD EPYC, Intel Xeon).", "r²SCAN optical spectrum in VASP, 4 runs (99 atoms): 418 to 709 s each on 16 vCPUs (AMD EPYC, Intel Xeon).", "r²SCAN response to a field in VASP (again, by damped steps, as the Born charges had missed their sum rule) (99 atoms): 2,619 s on 16 vCPUs (AMD EPYC)."]}